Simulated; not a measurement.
{"formula": "Rh2NbIn", "space_group": "P4/mmm", "property": "orbital make-up of the electronic states", "method": {"name": "r²SCAN, with Löwdin's projections of the states", "program": "our DFT code", "known_error": "In our tests on 61 crystals, our DFT code and VASP agreed within 0.05 eV on a centre and 1 point on a share nine times in ten, but another choice of orbitals often changes a share by 10 to 60% of itself, and typically moves a centre by 0.1 eV, or by 0.3 for an early metal's d and 0.7 for a metal's p."}, "notes": ["Our DFT code projects the states on free atoms' orbitals, made orthogonal by Löwdin's method, and our own script averages over energy, so counts and shares are approximate.", "A shell's centre is the mean energy of the middle 80% of its filled states, over all its element's atoms, and its marks are the means around their 10% and 90% points. Its count includes its share of the bonds, so a formally empty shell has one too.", "Energies are from the Fermi level, and states are counted down to −12 eV, or −17 for Nb 4d, In 5s and In 5p. A shell may have gaps between its marks, so its centre is a mean and needn't be a level. Weight in a distant band can pull a mark far out, and the centre too.", "Densities of states are of both spins, and are converged to about 5%, except beside narrow peaks and in dips. Those at the Fermi level are averaged over about 0.1 eV, so beside a steep edge they take in its tail.", "The rest of the states lies in shells that aren't named, such as most elements' outer s, or in no orbital, as between the atoms. Most metals' empty p shells aren't projected on, so their neighbours' counts and shares take in part of that weight.", "These states are calculated without spin–orbit coupling, which would split In 5p."], "caution": "The crystal's structure or ground state is in some doubt; see the notes after the results.", "structure": {"cell": {"a": 2.955, "c": 7.371}, "sites": [["Rh", "2g", 0, 0, 0.2447], ["Nb", "1c", 0.5, 0.5, 0], ["In", "1d", 0.5, 0.5, 0.5]], "relaxed_in": "r²SCAN", "starting_structure": "a calculated one from the Alexandria database"}, "values": {"filled_shells": {"Rh 4d": {"electrons_per_atom": 8.3, "centre_eV": -2.75, "lower_mark_eV": -4.5, "upper_mark_eV": -1.2}, "Nb 4d": {"electrons_per_atom": 4.0, "centre_eV": -2.6, "lower_mark_eV": -4.6, "upper_mark_eV": -0.3}, "In 5s": {"electrons_per_atom": 1.0, "centre_eV": -6.76, "lower_mark_eV": -9.4, "upper_mark_eV": -2.4}, "In 5p": {"electrons_per_atom": 2.1, "centre_eV": -4.0, "lower_mark_eV": -7.8, "upper_mark_eV": -0.9}}, "states_at_the_fermi_level_per_eV_per_atom": 0.58, "mean_states_per_eV_per_atom_in_ranges_from_the_fermi_level": {"−1.5 to 0 eV": 0.76, "−0.3 to 0 eV": 0.73, "0 to 0.3 eV": 0.48, "0 to 1.5 eV": 0.59}, "shares_at_the_fermi_level_percent": {"Nb 4d": 48, "Rh 4d": 39, "In 5p": 5, "In 5s": 1, "the rest": 6}, "states_at_the_fermi_level_per_eV_per_atom_of_its_element": {"Rh 4d": 0.45, "Nb 4d": 1.11, "In 5s": 0.025, "In 5p": 0.12}}, "ground_state": {"method": "r²SCAN", "program": "our DFT code", "energy_above_hull_meV_per_atom": 28, "magnetic_order": "none"}, "notes_on_the_results": {"notes": ["Within 1.5 eV of the Fermi level the density of states, per eV and atom and averaged over about 0.1 eV, is highest (1.22) at the lower end of that range. Within 1.5 eV of the Fermi level it is lowest (0.43) at +0.30 eV.", "The remaining notes are on the crystal's structure and ground state.", "The crystal lies 28 meV per atom above another structure of this formula, one from OQMD in space group I4/mmm."]}, "run_times": {"this_property": ["Our DFT code, r²SCAN single point with density of states (4 atoms, 720 k-points, 4,356-point k-mesh for the density of states): 30 s on 4 vCPUs (Intel Xeon)."]}}